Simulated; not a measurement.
{"property": "capture of carriers at a defect's level", "host": "wurtzite GaN", "formula": "GaN", "space_group": "P6_3mc", "defect": "Li on a site of Ga next to Mn on a site of Ga", "symbol": "Li_Ga–Mn_Ga", "level": "(-1/-2)", "series": ["Capture at the levels of Li_Ga–Mn_Ga in wurtzite GaN", "Capture at the (-1/-2) level of Li_Ga in wurtzite GaN, alone and with a neighbouring defect", "Capture at the (-1/-2) level of Mn_Ga in wurtzite GaN, alone and with a neighbouring defect"], "method": "Every value is calculated by DFT, and not measured, in our plane-wave PAW DFT code. Each is under its method's name: the screened hybrid HSE06; DD-r²SCAN, which is r²SCAN with a share of 1/ε∞ = 0.184 of unscreened exact exchange; the middle-range hybrid HISS; or plain r²SCAN, whose gap is too narrow. The cell has 156 sites, on r²SCAN's lattice, with one mean-value k-point and smooth cutoffs centred on 480 eV (HSE06 and HISS) and 510 eV (DD-r²SCAN and r²SCAN). Each charge's start came from a search of many sites, shapes and spins in r²SCAN and HSE06, on an earlier build. HSE06 relaxed those starts. To find two states that a downhill path joins, one charge's structure is then given the other charge and relaxed. Each method relaxed both states at those spins, and followed each along the line through the minima, with closed shells kept unpolarised. Lower electronic states were searched for at both minima's structures, and not at the other points. The points take a looser SCF tolerance than the default, which moved a test's energy by under 0.2 meV. Where the carrier leaves its orbital on the defect, the difference of the two curves is extended as a straight line. Levels have Kumagai and Oba's correction (Phys. Rev. B 89, 195205), and count from that method's own band edges. The ions beyond the cell are added, as a second vibration that a point charge displaces, to the relaxation energies, Huang–Rhys factors, light, barriers and cross-sections. Cross-sections follow Alkauskas, Yan and Van de Walle (Phys. Rev. B 90, 075202), on each method's anharmonic curves. All take HSE06's electron–phonon coupling with the bands within 26 meV of the edge, uncorrected for the cell's charge, and a point charge's Sommerfeld factor at HSE06's harmonic mean mass. That analysis is by our own code. There is no spin–orbit coupling, dispersion term, vibrational entropy or narrowing of the gap by vibrations.", "lab_check": {"result": "This kind missed most of the marks that were set before it was compared with measurements. Only its levels passed. The figures are HSE06's, mostly for Si, Ge and GaN, and no gate oxide or silicon nitride was checked.", "levels": "Passed in HSE06 and DD-r²SCAN, and missed in the other two. 55 of 57 were found, and missed by 0.13 eV on average (10% of the gap), and by up to 0.67. DD-r²SCAN's missed by 0.13, HISS's by 0.18 and r²SCAN's by 0.28. Differences within a host missed by 0.14 eV, which is 90% of their mean size, though those over 0.2 eV had the right sign in 93% of pairs. The only three in oxides (Ga₂O₃ and ZnO) were all about 0.4 eV too shallow (34 to 71% of their depth). HSE06's gaps of GaN and AlN are 8% too narrow, and the other hybrids' 5 to 16% too wide. Oxides' gaps may be further off.", "relaxation_energies": "Missed. 20 were too large by 0.17 eV on average (53% of the measured mean), as an offset and not a factor, and the other hybrids' were larger still. In GaN about 0.07 eV of that comes from how the measured ones are defined. Changes within a host were good to 28%, and those over 0.1 eV had the right sign in 96% of pairs. Ten phonon energies were 37% too low, largely as they leave out the ions beyond the cell.", "light": "Missed. All 16 energies were too low, by 0.45 eV on average (17%; DD-r²SCAN's missed by 12% and HISS's by 11%) and by up to 1.3 in ZnO, though changes over 0.2 eV within a host all had the right sign. Ten widths in GaN were within 11% on average, but their order was unreliable.", "cross_sections": "Missed badly. 30 of 44 got a value. The 16 that release under three times their relaxation energy were off by a median factor of 10, and by up to 10⁵. The other 14 were off by a median factor of about 6,000, and by up to 10¹⁰ or more, nearly all too low, as were all 7 at attractive centres.", "barriers": "Missed. The cross-sections' own had a value for only 11, which missed by 0.02 eV on average, or as much as their size. Of the 16 classical barriers on the curves, 8 were under 0.1 eV, and the rest were 0.12 to 2.3 eV. So a high barrier or a small cross-section here doesn't show that the real capture is slow."}, "known_error": "A random sample, of 69 levels of 25 defects, was repeated in HSE06 in a cell about twice as large, at one k-point. In gaps over 2 eV the levels moved by 0.3% of the gap on average, the relaxation energies by 1.5% of their mean and the barriers by 5% of theirs. In narrower gaps those were 1.3%, 7% and 27%, the last mostly in a few cases. Cross-sections typically moved under twofold, but at worst by over 10⁵ (in Ge). By the later, fuller set of those repeats, about one in nine distances between the minima, and one in seven Huang–Rhys factors, moved by 10% or more. Searching 26 crossings in all coordinates changed their barriers by about 20% of their mean, and lowered 5 by over 0.1 eV. In a small cell, VASP's HSE06 repeated 172 sums of the two relaxation energies to 0.3% of their mean in the wider gaps, and to 0.5% in the narrower. In one more it ended in another electronic state, and was 55% higher. A barrier that rests on an extended curve is rough. Searching 61 defects again, with three times the random moves, found a lower state at 7 of their 183 stable charges (4%).", "definitions": "Q is the mass-weighted distance along the straight line from the higher charge's minimum (x = 0) to the lower's (x = 1). A charge's relaxation energy is its energy at the other's structure above its own minimum. Its phonon energy is from the cell's curvature along Q about that minimum, and its Huang–Rhys factor counts the phonons in its relaxation. A barrier on the curves is the least classical energy at which the two states meet, with the carrier at its band's edge. Tunnelling or a crossing off the line can make a real activation energy far lower, and a repulsive centre's field adds to it. Marcus's is (released − λ)²/4λ, for the mean relaxation energy λ, where the two are within twofold. A capture is inverted if it releases more than the final charge's relaxation energy. Light's energies are vertical ones, between the level and that band's edge. They're given where they lie in the gap and both charges keep the carrier on the defect, and don't show that it glows. A width is at half height, for a Gaussian. It takes one vibration along the line for all those in the cell, and so is narrower than they would give wherever soft and stiff ones both take part. A cross-section is for direct capture by many phonons alone, into one final structure, and is the coefficient over √(3kT/m), with the density-of-states mass. It leaves out capture through excited or hydrogen-like states, other vibrations, Auger capture and light, so a real one can be far larger. The carrier is taken to be in its band, though many oxides trap holes by themselves. A host's atom between the sites, with an empty site beside it, has sometimes just swung aside by about 1 Å, with its bonds whole. A small v is a vacancy.", "band_gap_eV": {"HSE06": 3.21, "DD-r²SCAN": 3.69, "HISS": 4.06, "r²SCAN": 2.36}, "level_above_valence_band_eV": {"HSE06": 1.83, "DD-r²SCAN": 1.95, "HISS": 1.83, "r²SCAN": 1.7}, "distance_between_the_minima_u½Å": {"HSE06": 1.44, "DD-r²SCAN": 1.44, "HISS": 1.38, "r²SCAN": 1.46}, "longest_move_of_an_atom_Å": {"HSE06": 0.15, "DD-r²SCAN": 0.15, "HISS": 0.15, "r²SCAN": 0.14}, "part_of_each_relaxation_energy_from_ions_beyond_the_cell_eV": 0.14, "states": [{"charge": -1, "net_spin_μB": 3, "structure_in_HSE06": "One Mn lies on a 4-fold site of Ga, with 4 N at 1.75 to 1.97 Å. One Li lies on a 4-fold site of Ga, with 4 N at 1.99 to 2.25 Å. Those two atoms are 3.19 Å apart.", "relaxation_energy_eV": {"HSE06": 0.64, "DD-r²SCAN": 0.63, "HISS": 0.67, "r²SCAN": 0.58}, "phonon_energy_meV": {"HSE06": 48, "DD-r²SCAN": 47, "HISS": 52, "r²SCAN": 44}, "Huang_Rhys_factor": {"HSE06": 12.0, "DD-r²SCAN": 12.0, "HISS": 12.0, "r²SCAN": 12.0}}, {"charge": -2, "net_spin_μB": 4, "structure_in_HSE06": "One Mn lies on a 4-fold site of Ga, with 4 N at 1.85 to 2.04 Å. One Li lies on a 4-fold site of Ga, with 4 N at 2.02 to 2.16 Å. Those two atoms are 3.07 Å apart.", "relaxation_energy_eV": {"HSE06": 0.73, "DD-r²SCAN": 0.73, "HISS": 0.8, "r²SCAN": 0.64}, "phonon_energy_meV": {"HSE06": 48, "DD-r²SCAN": 47, "HISS": 52, "r²SCAN": 44}, "Huang_Rhys_factor": {"HSE06": 14.0, "DD-r²SCAN": 14.0, "HISS": 14.0, "r²SCAN": 13.0}}], "electron_capture": {"reaction": "Li_Ga–Mn_Ga(-1) + e⁻ → Li_Ga–Mn_Ga(-2)", "centre": "repulsive", "energy_released_eV": {"HSE06": 1.39, "DD-r²SCAN": 1.74, "HISS": 2.23, "r²SCAN": 0.66}, "barrier_on_the_curves_eV": {"r²SCAN": 0.0}, "Marcus's_barrier_eV": {"HSE06": 0.18, "DD-r²SCAN": 0.42, "HISS": 0.76, "r²SCAN": 0.0}, "emitted_light_eV": {"HSE06": 0.65, "DD-r²SCAN": 1.01, "HISS": 1.43}, "its_width_at_0_K_eV": {"HSE06": 0.49, "DD-r²SCAN": 0.49, "HISS": 0.54}, "absorbed_light_that_frees_the_carrier_eV": {"HSE06": 2.03, "DD-r²SCAN": 2.36, "HISS": 2.9, "r²SCAN": 1.24}, "direct_multiphonon_cross_section_at_300_K_cm²": {"HSE06": 1.8e-19, "DD-r²SCAN": 4.7e-21, "HISS": 7.6e-23, "r²SCAN": 3.5e-18}, "its_range_among_the_hybrids_in_decades": 3.4, "in_HSE06": {"coupling_eV_per_u½Å": 0.0062, "coupling_taken_at": "Li_Ga–Mn_Ga(-2)", "Sommerfeld_factor_at_300_K": 0.034, "coefficient_at_300_K_cm³_per_s": 4.6e-12, "cross_section_cm²": {"150 K": 4.2e-20, "450 K": 4.4e-19}, "its_activation_energy_near_300_K_eV": 0.06}}, "hole_capture": {"reaction": "Li_Ga–Mn_Ga(-2) + h⁺ → Li_Ga–Mn_Ga(-1)", "centre": "attractive", "energy_released_eV": {"HSE06": 1.83, "DD-r²SCAN": 1.95, "HISS": 1.83, "r²SCAN": 1.7}, "barrier_rests_on_an_extended_curve_in": "HSE06, DD-r²SCAN, HISS and r²SCAN", "Marcus's_barrier_eV": {"HSE06": 0.47, "DD-r²SCAN": 0.6, "HISS": 0.41, "r²SCAN": 0.49}, "emitted_light_eV": {"HSE06": 1.18, "DD-r²SCAN": 1.33, "HISS": 1.16, "r²SCAN": 1.12}, "its_width_at_0_K_eV": {"HSE06": 0.42, "DD-r²SCAN": 0.41, "HISS": 0.43, "r²SCAN": 0.39}, "absorbed_light_that_frees_the_carrier_eV": {"HSE06": 2.56, "DD-r²SCAN": 2.68, "HISS": 2.63, "r²SCAN": 2.34}, "doubts_on_the_cross_section": "An attractive centre often captures much faster through its hydrogen-like states.", "direct_multiphonon_cross_section_at_300_K_cm²": {"HSE06": 2.5e-18, "DD-r²SCAN": 1.3e-19, "HISS": 9.1e-19, "r²SCAN": 2.8e-18}, "its_range_among_the_hybrids_in_decades": 1.3, "in_HSE06": {"coupling_eV_per_u½Å": 0.033, "coupling_taken_at": "Li_Ga–Mn_Ga(-1)", "Sommerfeld_factor_at_300_K": 23.0, "coefficient_at_300_K_cm³_per_s": 2.5e-11, "cross_section_cm²": {"150 K": 1.4e-18, "450 K": 7.9e-18}, "its_activation_energy_near_300_K_eV": 0.06}}, "agreement_between_methods": {"the_level_lies": {"in the gap's upper half": "HSE06, DD-r²SCAN and r²SCAN", "in the gap's lower half": "HISS"}, "the_lower_barrier_on_the_curves_is": {"the electron's": "HSE06, DD-r²SCAN, HISS and r²SCAN"}, "the_electron's_capture_is": {"inverted": "HSE06, DD-r²SCAN, HISS and r²SCAN"}, "the_hole's_capture_is": {"inverted": "HSE06, DD-r²SCAN, HISS and r²SCAN"}, "range_of_λ_among_the_hybrids_as_percent_of_its_mean": 9}, "atoms_in_HSE06": {"orbital_that_takes_the_carrier": "By Löwdin's projections at x = 0.5 and one k-point, which can make like atoms differ, it has 40% on Mn1 (mostly d), 21% on N1 (mostly p) and 20% on N2 (mostly p), and 2% on the half of the atoms that is furthest from the defect.", "columns": "atom | place at x = 0, in Å from the defect's middle | move to x = 1, in Å | moments at x = 0 and 1, in μB | Bader charges likewise", "nearest_atoms": ["Mn1 | 0.82 -0.47 -1.28 | -0.04 0.02 0.05 | 2.94 3.71 | 1.64 1.53", "Li1 | -0.82 0.47 1.28 | 0.05 -0.03 -0.02 | 0.00 0.00 | 0.87 0.87", "N1 | 0.99 -0.58 0.46 | 0.02 -0.01 0.14 | -0.12 -0.07 | -1.43 -1.59", "N2 | -0.71 0.41 -1.92 | -0.10 0.06 -0.09 | -0.04 0.06 | -1.56 -1.70", "N3 | 2.42 0.47 -1.93 | 0.03 0.01 0.00 | 0.05 0.04 | -1.65 -1.68", "N4 | 0.81 -2.33 -1.93 | 0.01 -0.03 -0.01 | 0.05 0.04 | -1.65 -1.68", "N5 | -2.41 -0.53 0.62 | 0.00 0.00 -0.02 | 0.00 0.00 | -1.73 -1.73", "N6 | -0.75 2.35 0.62 | 0.00 0.00 -0.02 | 0.00 0.00 | -1.73 -1.73", "N7 | -0.75 0.43 3.30 | 0.00 0.00 0.01 | 0.00 -0.01 | -1.73 -1.73", "Ga1 | 2.45 0.46 1.25 | 0.00 -0.03 0.03 | 0.01 0.02 | 1.69 1.68", "Ga2 | -0.74 0.43 -3.91 | -0.03 0.01 -0.01 | 0.01 0.02 | 1.68 1.69"]}, "curves_in_HSE06": {"columns": "x | Q in u½Å | the cell's energy in eV above its own minimum, of Li_Ga–Mn_Ga(-1) | of Li_Ga–Mn_Ga(-2). Brackets mark a point that the curve leaves out, as one charge's electrons are changing their state there or before it, and a dash one that wasn't obtained.", "points": ["-1.99 | -2.86 | 2.611 | –", "-1.49 | -2.14 | 1.413 | (3.742)", "-1.00 | -1.44 | 0.615 | 2.428", "-0.51 | -0.73 | 0.153 | 1.368", "0.00 | 0.00 | 0.000 | 0.590", "0.25 | 0.36 | 0.034 | 0.328", "0.50 | 0.72 | 0.133 | 0.144", "0.75 | 1.08 | 0.291 | 0.036", "1.00 | 1.44 | 0.501 | 0.000", "1.49 | 2.15 | (1.022) | 0.133", "2.05 | 2.95 | – | 0.586", "2.65 | 3.81 | – | 1.382", "3.31 | 4.76 | – | 2.575"]}, "host_crystal": {"primitive_cell_Å": ["3.1839 0.0000 0.0000", "-1.5920 2.7574 0.0000", "0.0000 0.0000 5.1846"], "supercell_matrix": [[3, -1, 1], [-2, -3, 2], [1, -2, -2]], "nearest_image_Å": 12.6, "means_over_directions_in_r²SCAN": {"optical_permittivity": 5.43, "static_permittivity": 9.95, "mean_longitudinal_optical_phonon_meV": 91}, "masses_of_one_band_and_valley_in_HSE06": {"electron": {"density_of_states": 0.2, "harmonic_mean": 0.2}, "hole": {"density_of_states": 1.4, "harmonic_mean": 0.51}}}, "run_times": ["HSE06 relaxation and search for lower electronic states in our DFT code, 3 runs (156 atoms): 29 to 41 s each on one H100.", "HSE06 in our DFT code: both charges' relaxations, the points of both curves, and the searches for lower electronic states (156 atoms): 257 s on one H100.", "HSE06 relaxation of the perfect supercell, and band edges in the primitive cell, in our DFT code (156 atoms): 19 s on one H200.", "HSE06 electron–phonon couplings with the band edges in our DFT code (156 atoms): 171 s on one H100.", "DD-r²SCAN in our DFT code: both charges' relaxations, the points of both curves, and the searches for lower electronic states (156 atoms): 339 s on one H100.", "DD-r²SCAN relaxation of the perfect supercell, and band edges in the primitive cell, in our DFT code (156 atoms): 17 s on one H200.", "HISS in our DFT code: both charges' relaxations, the points of both curves, and the searches for lower electronic states (156 atoms): 381 s on one H100.", "HISS relaxation of the perfect supercell, and band edges in the primitive cell, in our DFT code (156 atoms): 28 s on one H200.", "r²SCAN in our DFT code: both charges' relaxations, the points of both curves, and the searches for lower electronic states (156 atoms): 1,241 s on 32 vCPUs (Intel Xeon 6975P-C).", "r²SCAN relaxation of the perfect supercell, and band edges in the primitive cell, in our DFT code (156 atoms): 12 s on one H200."]}